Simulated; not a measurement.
{"material": "amorphous Al₅₃B₃₉P₈ oxide", "family": "silicate glasses and oxynitrides", "design": {"base": "Al", "second": "P", "second_percent": 8, "third": "B", "third_percent": 39, "fourth": null, "fourth_percent": 0, "nitrogen": 0}, "nominal_atomic_percent": {"Al": 20.54, "B": 15.12, "O": 61.24, "P": 3.1}, "method": "One cell of this glass, which learned potentials quenched from the melt and DFT then relaxed. One cell's values scatter about the glass's. Springs kept the hot anions from pairing. So fast a quench leaves more disorder than a real glass has, and the composition may really crystallise or unmix. VASP then calculated the cells in r²SCAN+rVV10 at one k-point, without spin. A cell counts as relaxed if no force is over 0.15 eV/Å. A learned potential proposes how the ions follow a strain or a field, and directions in which it slides are pinned. That can leave one cell's modulus a fifth too high. The moduli are Voigt's averages, an upper bound. Neighbours are counted within 1.32 times the cation's usual distance to its three nearest anions, and their means are over the cations. The mean bond length averages each kind of bond's median. The formation energy is from the elements' crystals and molecules, whose runs had their own cutoff and k-meshes, with no correction. The electrons' responses are plain r²SCAN's. The spectrum is of independent electrons on a finer mesh, with the empty bands raised by HSE06's shift. Tauc's line is fitted where α is 30,000 to 200,000 per cm, and no gap is given where it ends well below the cells' lowest transitions. The index is at 633 nm, from ε∞ in a finite field, with that spectrum's dispersion.", "check_against_measurements": {"summary": "Against measurements on dense films and bulk glasses of oxides and oxynitrides, this method's mean error, and its root-mean-square error in a change, were: density 1% low and 5% (45 cases); Young's modulus 18% low and 21% (29 cases); index 1% high and 3% (34 cases); dielectric constant κ 3% low and 37% (76 cases); Tauc gap 13% low and 23% (31 cases, and 1 with no value). Over amorphous materials of all sorts, they were 1% high and 2% for 50 bond lengths, and 1% high and 13% for 53 coordination numbers. No formation energy or thermal conductivity was compared.", "properties": {"density": {"bar": "met", "least_change_taken_as_resolved": "12%"}, "Young's modulus": {"bar": "missed, with an error in a change of 21% (23% among films), against a bar of 11% and 64% for predicting no change", "least_change_taken_as_resolved": "26%"}, "refractive index": {"bar": "missed, with an error in a change of 4.1% among films, against a bar of 3.5% and 19% for predicting no change", "least_change_taken_as_resolved": "7%"}, "dielectric constant κ": {"bar": "missed, with an error in a change of 37% (45% among films), against a bar of 15% and 90% for predicting no change", "least_change_taken_as_resolved": "57%"}, "Tauc gap": {"bar": "missed, with an error in a change of 23%, against a bar of 9% and 39% for predicting no change", "least_change_taken_as_resolved": "26%"}, "mean bond length": {"bar": "missed, with an error in a change of 2.7% among films, against a bar of 2% and 22% for predicting no change", "least_change_taken_as_resolved": "4%"}, "mean coordination number": {"bar": "missed, with an error in a change of 13% (15% among films), against a bar of 10% and 69% for predicting no change", "least_change_taken_as_resolved": "17%"}}}, "atoms_in_the_cell": {"Al": 21, "B": 14, "O": 60, "P": 3}, "density_g_per_cm3": 2.785, "youngs_modulus_gpa": 98.64, "mean_coordination": 4.132, "mean_bond_length_angstrom": 1.684, "formation_energy_ev_per_atom": -2.891, "bulk_modulus_gpa": 71.346, "shear_modulus_gpa": 38.848, "failures": [], "structure_from_the_learned_potential": {"cubic_cell_side_angstrom": 10.199, "positions_angstrom": {"Al": [[6.463, 5.83, 7.49], [1.632, 9.267, 9.667], [2.547, 7.15, 2.1], [1.254, 1.431, 1.716], [0.604, 5.035, 2.613], [0.303, 0.425, 6.823], [9.11, 0.428, 0.595], [7.201, 3.329, 7.203], [3.391, 7.433, 4.883], [9.431, 4.546, 8.325], [6.056, 8.227, 6.909], [0.17, 7.261, 3.939], [0.085, 8.23, 1.388], [8.464, 7.33, 9.155], [2.906, 3.742, 1.647], [2.027, 4.05, 8.734], [7.553, 0.973, 5.658], [1.541, 5.064, 5.859], [4.268, 1.181, 0.388], [7.058, 3.869, 4.276], [4.908, 4.235, 9.647]], "B": [[9.103, 9.899, 3.299], [2.063, 1.223, 8.701], [8.582, 1.509, 8.34], [6.292, 6.344, 0.891], [8.659, 8.863, 5.623], [1.913, 0.795, 4.479], [5.991, 2.657, 1.886], [3.952, 10.088, 5.488], [8.434, 5.204, 0.837], [5.963, 0.523, 3.209], [0.056, 3.426, 0.775], [3.541, 6.203, 7.271], [0.263, 8.03, 7.549], [7.739, 6.512, 5.043]], "O": [[6.676, 6.782, 5.856], [4.78, 6.77, 7.277], [7.458, 9.223, 6.243], [8.654, 5.59, 9.73], [8.9, 1.08, 7.03], [1.193, 1.019, 3.377], [5.502, 9.547, 7.976], [6.938, 7.339, 8.338], [0.758, 4.529, 7.331], [3.213, 0.252, 4.408], [5.916, 9.348, 2.906], [8.479, 2.889, 8.452], [9.032, 8.447, 0.178], [6.329, 7.734, 1.117], [4.202, 6.018, 4.208], [6.429, 1.557, 7.085], [5.348, 5.778, 0.18], [0.569, 5.494, 4.424], [3.237, 5.174, 8.043], [4.775, 9.654, 0.649], [2.942, 1.865, 1.354], [2.58, 6.586, 6.269], [5.432, 4.058, 5.056], [5.442, 2.97, 0.662], [9.996, 8.909, 6.479], [6.841, 3.307, 2.66], [0.633, 10.031, 0.851], [4.407, 8.775, 5.567], [1.399, 8.364, 8.172], [1.406, 0.995, 5.707], [9.97, 2.043, 0.756], [2.893, 4.101, 5.222], [5.568, 1.339, 2.168], [7.745, 2.824, 5.516], [7.368, 5.714, 1.471], [4.893, 1.593, 8.918], [3.216, 4.061, 10.148], [7.871, 5.431, 4.295], [1.11, 3.408, 1.949], [6.283, 0.898, 4.422], [8.261, 0.655, 9.308], [9.657, 7.025, 7.895], [2.294, 5.449, 2.097], [1.767, 7.928, 0.726], [4.143, 7.815, 2.248], [4.147, 0.807, 6.529], [2.85, 0.358, 9.482], [0.839, 0.6, 8.479], [8.03, 4.95, 7.212], [0.477, 4.005, 9.724], [8.781, 7.536, 4.959], [9.951, 8.849, 3.072], [1.994, 7.686, 3.797], [9.299, 4.338, 1.481], [8.513, 0.349, 2.286], [2.375, 2.41, 8.252], [4.041, 3.764, 3.034], [5.858, 4.221, 8.114], [10.168, 6.653, 2.257], [8.822, 10.071, 4.67]], "P": [[5.216, 0.794, 7.688], [5.25, 8.674, 1.678], [4.125, 4.484, 4.381]]}}, "structure_relaxed_by_dft": {"cubic_cell_side_angstrom": 10.182, "positions_angstrom": {"Al": [[6.441, 5.826, 7.474], [1.638, 9.245, 9.654], [2.547, 7.132, 2.095], [1.249, 1.428, 1.716], [0.593, 5.018, 2.607], [0.303, 0.43, 6.818], [9.096, 0.418, 0.589], [7.18, 3.328, 7.183], [3.393, 7.421, 4.872], [9.41, 4.539, 8.308], [6.04, 8.217, 6.895], [0.171, 7.251, 3.932], [0.088, 8.221, 1.386], [8.448, 7.319, 9.134], [2.904, 3.734, 1.649], [2.017, 4.046, 8.72], [7.544, 0.968, 5.653], [1.54, 5.05, 5.847], [4.269, 1.183, 0.389], [7.063, 3.858, 4.268], [4.886, 4.232, 9.627]], "B": [[9.087, 9.89, 3.294], [2.058, 1.216, 8.69], [8.553, 1.506, 8.335], [6.268, 6.337, 0.892], [8.653, 8.852, 5.615], [1.907, 0.795, 4.471], [5.992, 2.656, 1.882], [3.955, 10.076, 5.473], [8.414, 5.196, 0.84], [5.949, 0.521, 3.217], [0.054, 3.416, 0.769], [3.526, 6.203, 7.266], [0.289, 8.015, 7.533], [7.73, 6.5, 5.03]], "O": [[6.663, 6.771, 5.841], [4.766, 6.768, 7.271], [7.45, 9.209, 6.239], [8.632, 5.582, 9.71], [8.885, 1.075, 7.027], [1.172, 1.015, 3.376], [5.49, 9.538, 7.961], [6.926, 7.329, 8.322], [0.749, 4.521, 7.315], [3.209, 0.25, 4.391], [5.897, 9.327, 2.911], [8.461, 2.891, 8.437], [9.027, 8.44, 0.166], [6.321, 7.732, 1.107], [4.202, 6.004, 4.206], [6.419, 1.559, 7.078], [5.318, 5.77, 0.185], [0.572, 5.48, 4.412], [3.222, 5.176, 8.044], [4.783, 9.649, 0.649], [2.94, 1.855, 1.356], [2.568, 6.578, 6.251], [5.439, 4.045, 5.048], [5.437, 2.974, 0.66], [10.002, 8.898, 6.46], [6.848, 3.304, 2.655], [0.642, 10.016, 0.86], [4.415, 8.76, 5.551], [1.43, 8.337, 8.156], [1.417, 0.993, 5.711], [9.951, 2.034, 0.741], [2.904, 4.095, 5.229], [5.562, 1.34, 2.17], [7.749, 2.816, 5.506], [7.347, 5.706, 1.468], [4.873, 1.595, 8.9], [3.201, 4.04, 10.132], [7.87, 5.418, 4.28], [1.109, 3.39, 1.948], [6.253, 0.891, 4.439], [8.22, 0.657, 9.304], [9.645, 7.026, 7.883], [2.29, 5.434, 2.095], [1.767, 7.91, 0.724], [4.138, 7.799, 2.229], [4.142, 0.814, 6.517], [2.853, 0.354, 9.471], [0.831, 0.579, 8.478], [8.008, 4.949, 7.196], [0.472, 4.007, 9.706], [8.773, 7.526, 4.948], [9.934, 8.834, 3.068], [1.995, 7.67, 3.789], [9.282, 4.33, 1.483], [8.495, 0.35, 2.276], [2.35, 2.406, 8.233], [4.034, 3.753, 3.035], [5.838, 4.218, 8.099], [10.154, 6.643, 2.245], [8.81, 10.068, 4.666]], "P": [[5.206, 0.798, 7.675], [5.244, 8.664, 1.675], [4.129, 4.471, 4.378]]}}, "run_times": ["melt and quench on the learned potential PET-MAD-S 1.6 (with VASP's single points, to correct its pressure), 6 runs (98 atoms): 5,351 to 5,661 s each on 4 vCPUs (AMD EPYC).", "r²SCAN+rVV10 relaxation in VASP, 6 runs (98 atoms): 253 to 422 s each on 16 vCPUs (AMD EPYC).", "r²SCAN response to a field in VASP, 4 runs (98 atoms): 511 to 897 s each on 16 vCPUs (AMD EPYC, Intel Xeon).", "r²SCAN+rVV10 force constants in VASP, 4 runs (98 atoms): 330 to 657 s each on 16 vCPUs (AMD EPYC, Intel Xeon).", "r²SCAN+rVV10 elastic constants in VASP, 6 runs (98 atoms): 640 to 855 s each on 16 vCPUs (AMD EPYC).", "HSE06 levels in VASP, 4 runs (98 atoms): 86 to 117 s each on 16 vCPUs (AMD EPYC, Intel Xeon).", "r²SCAN optical spectrum in VASP, 4 runs (98 atoms): 209 to 482 s each on 16 vCPUs (AMD EPYC)."]}